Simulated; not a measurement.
{"formula": "Y2AsP", "space_group": "P4/mmm", "property": "relaxed structure and formation energy", "method": {"name": "r²SCAN", "program": "dft", "known_error": "On compounds other than oxides and halides in our tests, it missed measured formation enthalpies by 0.06 eV per atom and volumes by 1.6% on average. Its competing phases and elements may have used any of our builds. Put on one zero, their energies agreed within 0.13 meV per atom in nine of ten, but about one magnetic run in fifty ended in another state."}, "notes": ["A learned potential took the relaxation's first steps, and DFT finished it. No distortion of lower symmetry was looked for, except any that an order of spins or orbitals brings, so the crystal may be unstable against one.", "The hull is built from a list of measured and predicted phases of these elements, in the same method. Most of those were relaxed by a learned potential and then loosely by DFT, which in a few left the potential's cell as it was.", "In our tests the cohesive energies of 22 transition metals missed by 0.4 eV per atom on average, and a compound carries its elements' errors in proportion.", "The states at the Fermi level are averaged over about 0.1 eV.", "A label such as Y1 counts that element's sites, in the structure's order.", "The formation energy is relative to hcp Y (ferromagnetic in r²SCAN, unlike the real metal; the moments lower that metal by about 40 meV per Y atom), black As (not its usual form) and black P (measured enthalpies usually start from red P or else from white P, which lies higher).", "Our list of phases has no other structure of this formula, so none was compared."], "values": {"formation_energy_eV_per_atom": -1.835, "energy_above_hull_meV_per_atom": 9, "cohesive_energy_eV_per_atom": 5.46, "band_gap_eV": 0.0, "states_at_fermi_level_per_eV_per_atom": 0.07, "unenhanced_sommerfeld_coefficient_mJ_per_K2_per_mol_of_atoms": 0.17, "density_g_per_cm3": 4.94, "volume_Å3_per_atom": 23.82, "magnetic_order": "none", "dimensions_of_bonding": 3, "is_polar": false, "nearest_neighbours_Å": {"Y–As": 2.88, "Y–P": 2.88}, "neighbours": {"Y1": "4 P at 2.88 Å and 2 As at 2.88 Å [YP₄As₂ octahedron]", "Y2": "4 As at 2.88 Å and 2 P at 2.88 Å [YAs₄P₂ octahedron]", "As": "6 Y at 2.88 Å", "P": "6 Y at 2.88 Å"}, "lowest_mixture_of_other_formulas": [{"formula": "YAs", "space_group": "Fm-3m", "share_of_atoms": 0.5, "formation_energy_eV_per_atom": -1.816, "structure_is_from": "the Materials Project"}, {"formula": "YP", "space_group": "Fm-3m", "share_of_atoms": 0.5, "formation_energy_eV_per_atom": -1.872, "structure_is_from": "the Materials Project"}], "energy_above_that_mixture_meV_per_atom": 9}, "structure": {"cell": {"a": 4.069, "c": 5.755}, "sites": [["Y", "1a", 0, 0, 0], ["Y", "1d", 0.5, 0.5, 0.5], ["As", "1b", 0, 0, 0.5], ["P", "1c", 0.5, 0.5, 0]], "relaxed_in": "r²SCAN", "before_relaxation": {"source": "a calculated one from the Alexandria database", "space_group": "P4/mmm", "cell": {"a": 4.07, "c": 5.757}, "sites": [["Y", "1a", 0, 0, 0], ["Y", "1d", 0.5, 0.5, 0.5], ["As", "1b", 0, 0, 0.5], ["P", "1c", 0.5, 0.5, 0]]}}, "notes_on_the_results": {"notes": ["Through its 2 As and 4 P, Y1 shares edges with 12 Y, and corners with 6 Y (Y–P/As–Y 180°). Through its 4 As and 2 P, Y2 shares edges with 12 Y, and corners with 6 Y (Y–As/P–Y 180°).", "No lower state came from starting with parallel spins.", "It has no gap, as the valence and conduction bands overlap, by at least 0.54 eV."]}, "run_times": {"relaxation_and_ground_state": ["The learned potential PET-MAD, first guess at the structure, which DFT may not use (4 atoms): 10 s on 4 vCPUs (AMD EPYC).", "r²SCAN single point, 4 runs (4 atoms): from 6 s (360 k-points, light settings) to 10 s (360 k-points, spin-polarised, light settings) on 4 vCPUs (Intel Xeon), summing to 35 s.", "r²SCAN relaxation (4 atoms, 392 k-points, 3 steps): 8 s on 4 vCPUs (Intel Xeon).", "r²SCAN relaxation (4 atoms, 2,048 k-points, 4 steps): 5 s on 16 vCPUs (AMD EPYC).", "r²SCAN single point with band energies, 2 runs (4 atoms, 490 k-points): 11 s (bands at 13 k-points) and 12 s (bands at 205 k-points) on 4 vCPUs (Intel Xeon).", "r²SCAN single point with band energies (4 atoms, 490 k-points, bands at 655 k-points): 8 s on 16 vCPUs (Intel Xeon).", "Together these used 8.5 vCPU-minutes."]}}